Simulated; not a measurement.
{"material": "amorphous HfAl₂O₅", "defect": "C in place of Al", "method": "These results are calculated by density functional theory, in the hybrid HSE06 unless a key names another functional. The film is modelled by 6 periodic cells, with no surface, which were chosen from 8 for a low energy and a wide gap. First the learned potential PET-MAD-S 1.6 quenched them from the melt at about 70 K/ps, with springs to keep hot anions from pairing. r²SCAN then aged each by keeping whichever of over 100 local disturbances lowered it, and r²SCAN+rVV10 relaxed it to zero stress. Plain r²SCAN then relaxed its atoms once more. Each site is a random Al atom of a cell. The film only relaxes about the defect, and isn't melted or annealed with it, so an impurity that was there during growth may be bonded otherwise. Our plane-wave PAW DFT code relaxed each charge at fixed volume and spin, first in r²SCAN (500 eV) from distorted starts and from the neighbouring charges' structures, and then in HSE06 (450 eV) from the best of those, at the k-point (¼, ¼, ¼), with Γ too for the band edges. Spin–orbit coupling and zero-point motion are left out. Charged cells have Kumagai and Oba's correction, and vertical levels that of Gake et al., both in our own code, with the film's dielectric constants from perturbation theory in r²SCAN, at Γ in one to three of its cells.", "known_error": "In our tests, mostly on vacancies, H and main-group guests in oxides and nitrides, a site's thermodynamic level in HSE06 moved by 0.05 eV in VASP at the same structures (root mean square), by 0.2 in a cell four times as large, and by 0.2 with 60% more starts, which moved a mean of six sites by 0.1. Most hardly moved, and a few by 1 eV or more. Those starts moved HSE06's vertical levels by 0.4 eV, and formation energies in both HSE06 and r²SCAN by 0.2, apart from two sites in Si₃N₄. Where we compared them, HSE06's gaps of such cells lay from about 1.5 eV under measured ones (SiO₂ and AlN) to about 1 over (Nb₂O₅), so whether a level near an edge is in a real film's gap isn't settled.", "check_against_measurements": "In HSE06, eleven vertical levels in amorphous oxides were 0.9 eV from measured absorption, photoemission and detrapping energies (root mean square), which misses our bar of 0.6, though an absorption also has the attraction that these leave out. The error in a change was 1.2 eV, against 2.1 for predicting none. HSE06's thermodynamic levels in two silicate glasses failed against redox potentials in melts: under 80% of pairs were in order, and changes were worse than predicting none. A melt compensates each charge and these cells don't, and the errors follow the defect's charge, by about 1 eV for each unit.", "definitions": "A level is the Fermi level at which two relaxed charges are equal in energy, whatever barrier lies between them. A vertical level keeps the atoms of its first charge, and has no attraction between electron and hole. Each method's edges are its own highest filled and lowest empty levels of the same cell with nothing added. They can be tail states, and they and the film's own traps can lie on the miscoordinated atoms that a fast quench leaves. U is the level at which a charge gains an electron less that at which it loses one. It is given only at sites where every carrier is on or beside the defect, and the spin on the C changes in both steps with no bond between anions made or broken, so its mean needn't be the difference of the mean levels. A carrier counts as spread if under about half of it lies in a sphere of 15 atoms' volume. So small a cell can't hold a shallow, hydrogen-like state. A state with no unpaired electron is spin-restricted. Each method has its own state of each charge, which is the lowest that it found, except that one with a spread carrier has to be 0.7 eV lower to count, and one with a carrier trapped elsewhere 0.5 eV. Charges that weren't tried can be lower, as the film itself can trap further carriers. A bond is any contact within 0.45 Å of the covalent radii's sum that no third atom bridges at over 80°. Formation energies have the Fermi level at the method's own valence edge, and exchange atoms with graphite and fcc Al. They leave out what the glass itself gained, where undoing the defect shows a gain. If the C held all the change, its formal valence would be the charge plus 3. An atom's spin or share is that in its Voronoi cell.", "charges_tried": ["+1", "0", "−1"], "site": "5 of 6", "place_angstrom": [0.28, 8.64, 10.12], "bonds_of_the_Al_that_was_there_in_r2scan": "O at 1.76, O at 1.80, O at 1.81, O at 1.88, O at 2.11 Å", "the_host_cells_atoms_by_number_of_bonds_in_r2scan": {"Al": {"4": 15, "5": 12, "6": 1}, "Hf": {"5": 1, "6": 10, "7": 3}, "O": {"2": 6, "3": 56, "4": 8}}, "structure_before_relaxing_made_from_the_r2scan_host": {"lattice_angstrom": [[10.618, 0.159, -0.004], [0.159, 11.308, 0.23], [-0.005, 0.229, 10.898]], "positions_angstrom": {"Al1": [0.99, 9.96, 5.15], "Al2": [2.52, 11.26, 3.13], "Al3": [4.6, 9.72, 4.42], "Al4": [9.24, 10.96, 9.61], "Al5": [4.25, 2.27, 3.97], "Al6": [3.45, 5.4, 7.94], "Al7": [0.37, 10.29, 1.71], "Al8": [7.95, 9.86, 1.03], "Al9": [1.33, 5.86, 6.26], "Al10": [2.02, 4.98, 10.68], "Al11": [8.77, 0.58, 6.3], "Al12": [4.76, 6.37, 10.6], "Al13": [8.96, 1.45, 0.62], "Al14": [5.3, 5.09, 2.77], "Al15": [1.32, 0.73, 10.4], "Al16": [6.18, 1.04, 2.01], "Al17": [4.34, 3.21, 1.13], "Al18": [1.11, 1.17, 5.49], "Al19": [1.08, 3.37, 8.15], "Al20": [9.32, 8.65, 3.55], "Al21": [3.36, 9.65, 9.55], "Al22": [10.14, 5.83, 8.77], "Al23": [3.46, 7.29, 4.1], "Al24": [6.49, 0.38, 4.96], "Al25": [2.28, 7.64, 0.85], "Al26": [2.99, 8.5, 6.92], "Al27": [2.62, 1.19, 8.22], "Hf28": [7.99, 7.47, 10.2], "Hf29": [9.93, 8.75, 7.07], "Hf30": [6.82, 5.94, 7.63], "Hf31": [9.13, 1.92, 3.62], "Hf32": [6.51, 9.34, 7.4], "Hf33": [1.32, 2.82, 2.35], "Hf34": [6.52, 7.05, 4.59], "Hf35": [5.72, 0.67, 9.84], "Hf36": [5.57, 2.73, 7.17], "Hf37": [8.48, 2.88, 8.6], "Hf38": [5.12, 9.12, 1.51], "Hf39": [1.18, 5.87, 3.1], "Hf40": [9.1, 4.32, 5.71], "Hf41": [8.8, 5.41, 2.33], "O42": [9.84, 7.03, 2.91], "O43": [-0.4, 8.75, 5.03], "O44": [10.76, 5.18, 5.09], "O45": [4.16, 9.29, 8.01], "O46": [4.97, 4.94, 0.99], "O47": [6.89, 5.74, 3.03], "O48": [3.45, 5.52, 9.72], "O49": [10.42, 11.64, 10.9], "O50": [6.49, 10.65, 1.79], "O51": [8.18, 5.79, 0.59], "O52": [8.33, 10.14, 6.82], "O53": [2.52, 7.51, 2.63], "O54": [5.89, 7.5, 6.52], "O55": [1.64, 2.17, 9.41], "O56": [6.76, 1.24, 6.45], "O57": [10.59, 6.75, 7.27], "O58": [5.05, 4.78, 7.62], "O59": [10.23, 1.65, 1.87], "O60": [4.64, 5.96, 4.13], "O61": [2.31, 4.28, 3.22], "O62": [3.49, 8.68, 5.24], "O63": [6.07, 6.77, 9.51], "O64": [2.81, 6.82, 7.22], "O65": [4.97, 3.37, 2.82], "O66": [10.62, 11.42, 5.97], "O67": [7.7, 8.43, 4.06], "O68": [5.77, 10.23, 5.6], "O69": [8.99, 0.97, 8.14], "O70": [7.84, 5.96, 5.76], "O71": [7.95, 7.96, 8.06], "O72": [8.13, 0.37, 4.42], "O73": [9.1, 2.97, 10.39], "O74": [4.14, 7.57, 0.55], "O75": [10.39, 9.83, 8.73], "O76": [0.83, 8.78, 0.91], "O77": [2.26, -0.05, 4.84], "O78": [2.14, 8.4, 9.92], "O79": [8.38, 5.52, 8.87], "O80": [8.55, 3.84, 3.77], "O81": [9.14, 2.3, 5.74], "O82": [1.06, 10.2, 3.36], "O83": [5.16, 8.28, 3.45], "O84": [6.88, 8.38, 0.8], "O85": [0.81, 4.68, 9.48], "O86": [9.29, 9.92, 2.24], "O87": [1.63, 1.9, 6.98], "O88": [1.64, 6.0, 0.91], "O89": [4.33, 1.43, 8.38], "O90": [7.76, 1.75, 1.97], "O91": [5.18, 1.71, 0.68], "O92": [10.57, 4.48, 2.12], "O93": [4.48, 10.43, 10.74], "O94": [1.75, 0.12, 1.15], "O95": [4.0, 10.35, 2.89], "O96": [7.82, 0.41, 10.65], "O97": [10.08, 7.26, 9.83], "O98": [0.55, 2.11, 4.11], "O99": [2.31, 11.07, 9.36], "O100": [10.04, 3.94, 7.63], "O101": [2.12, 4.47, 7.22], "O102": [8.93, 9.39, 10.57], "O103": [7.35, 3.9, 7.08], "O104": [2.63, 3.32, 0.68], "O105": [5.53, 1.03, 3.66], "O106": [4.38, 2.61, 5.63], "O107": [2.01, 6.57, 4.81], "O108": [2.95, 1.66, 2.95], "O109": [6.58, 10.49, 9.0], "O110": [6.56, 2.34, 9.05], "O111": [1.36, 9.09, 6.71], "C112": [0.28, 8.64, 10.12]}}, "gap_in_hse06_ev": 5.74, "gap_in_r2scan_ev": 4.64, "levels": [{"charges": "+1/0", "above_valence_edge_in_hse06_ev": 4.47, "below_conduction_edge_in_hse06_ev": 1.27, "above_valence_edge_in_r2scan_ev": 3.5}, {"charges": "0/−1", "above_valence_edge_in_hse06_ev": 3.38, "below_conduction_edge_in_hse06_ev": 2.36, "above_valence_edge_in_r2scan_ev": 2.53}, {"charges": "+1/−1", "above_valence_edge_in_hse06_ev": 3.93, "below_conduction_edge_in_hse06_ev": 1.82, "above_valence_edge_in_r2scan_ev": 3.01}], "vertical_levels": [{"from_charge": "0", "to_charge": "+1", "above_valence_edge_in_hse06_ev": 1.74, "below_conduction_edge_in_hse06_ev": 4.0}, {"from_charge": "0", "to_charge": "−1", "above_valence_edge_in_hse06_ev": 6.29, "below_conduction_edge_in_hse06_ev": -0.54, "notes_on_hse06": ["Here it lies within the conduction band."]}, {"from_charge": "−1", "to_charge": "0", "above_valence_edge_in_hse06_ev": 0.64, "below_conduction_edge_in_hse06_ev": 5.1}], "u_by_charge_in_hse06_ev": {"0": -1.09}, "states_in_hse06": [{"charge": "+1", "unpaired_electrons": 0, "lowest_of_the_charges_tried_at_fermi_levels": "below 3.93 eV", "formation_energy_in_r2scan_ev": 4.46, "correction_included_in_hse06_ev": 0.14, "bonds_of_the_added_C": "O at 1.26, O at 1.29, O at 1.29 Å", "unpaired_electrons_tried_in_either_method": [0], "starts": {"HSE06": 1, "r²SCAN": 12}, "largest_force_ev_per_angstrom": 0.035, "relaxed_positions_of_atoms_that_moved_over_0.15_angstrom": {"Al4": [9.26, 10.95, 9.77], "Al5": [4.23, 2.53, 3.93], "Al7": [0.1, 10.79, 1.84], "Al12": [4.92, 6.18, 10.64], "Al13": [8.59, 1.63, 0.67], "Al14": [5.27, 5.32, 2.41], "Al16": [6.08, 0.9, 2.07], "Al17": [4.47, 3.12, 1.01], "Al21": [3.67, 9.77, 9.69], "Al24": [6.36, 0.54, 5.02], "Al25": [2.16, 7.52, 0.97], "Hf29": [9.92, 8.65, 6.94], "Hf37": [8.52, 2.73, 8.48], "Hf38": [5.02, 8.92, 1.5], "Hf39": [1.16, 5.73, 3.23], "O46": [5.42, 4.5, 0.53], "O48": [3.43, 5.67, 9.78], "O49": [10.58, 11.41, 10.87], "O50": [6.51, 10.5, 2.01], "O51": [8.36, 5.91, 0.53], "O53": [2.36, 7.55, 2.7], "O59": [9.88, 1.29, 1.87], "O61": [2.27, 4.13, 3.27], "O65": [4.83, 3.59, 2.69], "O69": [9.06, 0.78, 8.17], "O74": [4.72, 6.73, 1.34], "O75": [10.58, 9.33, 8.94], "O76": [0.85, 8.39, 0.0], "O78": [3.38, 8.61, 10.99], "O86": [9.34, 9.76, 2.12], "O88": [1.63, 5.88, 1.01], "O90": [7.53, 1.93, 2.04], "O91": [5.17, 1.54, 0.67], "O92": [10.53, 4.28, 2.14], "O93": [4.79, 10.57, 10.8], "O94": [1.66, 0.52, 1.24], "O98": [0.46, 1.96, 3.99], "O99": [2.47, 11.06, 9.45], "O102": [8.64, 9.44, 10.43], "O105": [5.46, 1.18, 3.69], "O106": [4.47, 2.77, 5.6], "O107": [2.12, 6.45, 4.86], "O109": [6.52, 10.57, 8.83], "C112": [0.13, 8.32, 9.9]}}, {"charge": "0", "unpaired_electrons": 1, "carriers": "on or beside the defect", "formation_energy_in_r2scan_ev": 7.96, "bonds_of_the_added_C": "O at 1.33, O at 1.37, O at 1.40 Å", "atoms_with_most_spin": [{"atom": "C112", "spin": 0.63}, {"atom": "O76", "spin": 0.13, "from_the_added_atom_angstrom": 1.3, "bonds": "C at 1.33, Al at 1.79 Å"}], "unpaired_electrons_tried_in_either_method": [1], "starts": {"HSE06": 1, "r²SCAN": 20}, "largest_force_ev_per_angstrom": 0.022, "relaxed_positions_of_atoms_that_moved_over_0.15_angstrom": {"Al4": [9.44, 10.8, 9.66], "Al5": [4.24, 2.52, 3.93], "Al7": [0.07, 10.77, 1.83], "Al12": [4.94, 6.18, 10.64], "Al13": [8.58, 1.6, 0.68], "Al14": [5.27, 5.32, 2.4], "Al16": [6.08, 0.9, 2.06], "Al17": [4.46, 3.12, 1.01], "Al21": [3.66, 9.77, 9.7], "Al24": [6.37, 0.53, 5.01], "Al25": [2.06, 7.59, 0.93], "Hf37": [8.53, 2.74, 8.52], "Hf38": [5.01, 8.9, 1.49], "Hf39": [1.15, 5.75, 3.2], "O46": [5.42, 4.48, 0.53], "O48": [3.44, 5.67, 9.77], "O49": [10.56, 11.46, 10.88], "O50": [6.48, 10.49, 2.05], "O51": [8.34, 5.9, 0.55], "O53": [2.35, 7.57, 2.67], "O59": [9.87, 1.27, 1.88], "O65": [4.82, 3.59, 2.69], "O69": [9.07, 0.79, 8.18], "O74": [4.76, 6.73, 1.33], "O75": [10.52, 9.46, 8.91], "O76": [0.73, 8.46, 0.1], "O78": [3.37, 8.6, 10.99], "O86": [9.3, 9.78, 2.14], "O90": [7.53, 1.94, 2.06], "O91": [5.14, 1.54, 0.68], "O92": [10.52, 4.29, 2.14], "O93": [4.79, 10.55, 10.8], "O94": [1.66, 0.54, 1.25], "O96": [7.71, 0.47, 10.79], "O98": [0.46, 1.96, 3.99], "O99": [2.47, 11.07, 9.47], "O102": [8.58, 9.49, 10.42], "O105": [5.46, 1.18, 3.69], "O106": [4.48, 2.78, 5.6], "O109": [6.46, 10.57, 8.79], "C112": [0.33, 8.29, 9.79]}}, {"charge": "−1", "unpaired_electrons": 0, "carriers": "on or beside the defect", "lowest_of_the_charges_tried_at_fermi_levels": "above 3.93 eV", "formation_energy_in_r2scan_ev": 10.49, "correction_included_in_hse06_ev": 0.14, "bonds_of_the_added_C": "O at 1.27, O at 1.30, Hf at 2.38 Å", "other_minima": [{"uncorrected_energy_over_this_in_hse06_ev": 0.15, "unpaired_electrons": 0}], "unpaired_electrons_tried_in_either_method": [0, 2], "starts": {"HSE06": 2, "r²SCAN": 29}, "largest_force_ev_per_angstrom": 0.033, "relaxed_positions_of_atoms_that_moved_over_0.15_angstrom": {"Al1": [0.91, 9.94, 5.01], "Al4": [9.57, 10.76, 9.49], "Al5": [4.2, 2.57, 3.92], "Al7": [0.01, 10.78, 1.79], "Al8": [7.77, 9.96, 1.04], "Al12": [4.98, 6.18, 10.63], "Al13": [8.5, 1.72, 0.7], "Al14": [5.28, 5.35, 2.39], "Al17": [4.44, 3.15, 1.02], "Al20": [9.3, 8.57, 3.42], "Al21": [3.65, 9.75, 9.71], "Al22": [10.27, 5.76, 8.76], "Al24": [6.36, 0.59, 4.98], "Al25": [2.05, 7.53, 1.03], "Hf28": [8.0, 7.7, 10.21], "Hf30": [6.92, 6.09, 7.69], "Hf31": [9.01, 2.02, 3.66], "Hf33": [1.38, 2.72, 2.25], "Hf36": [5.57, 2.9, 7.18], "Hf37": [8.52, 2.76, 8.52], "Hf38": [5.01, 8.93, 1.5], "Hf39": [1.18, 5.72, 3.27], "O43": [-0.42, 8.74, 4.87], "O45": [4.03, 9.24, 8.09], "O46": [5.43, 4.5, 0.54], "O48": [3.46, 5.67, 9.78], "O49": [10.59, 11.38, 10.84], "O50": [6.43, 10.52, 2.12], "O51": [8.3, 5.97, 0.57], "O53": [2.35, 7.56, 2.75], "O56": [6.77, 1.41, 6.46], "O58": [5.11, 4.91, 7.68], "O59": [9.81, 1.28, 1.84], "O61": [2.25, 4.09, 3.32], "O65": [4.79, 3.64, 2.69], "O67": [7.72, 8.3, 3.97], "O68": [5.69, 10.39, 5.57], "O72": [8.01, 0.5, 4.42], "O74": [4.77, 6.77, 1.3], "O75": [10.43, 9.65, 8.53], "O76": [0.43, 8.14, 0.53], "O78": [3.23, 8.69, 11.05], "O79": [8.54, 5.83, 8.93], "O80": [8.55, 3.94, 3.91], "O82": [1.0, 10.26, 3.17], "O85": [0.89, 4.54, 9.52], "O86": [9.23, 9.83, 2.11], "O88": [1.74, 5.82, 1.12], "O89": [4.3, 1.64, 8.34], "O90": [7.49, 2.09, 2.1], "O91": [5.09, 1.56, 0.7], "O92": [10.5, 4.27, 2.13], "O93": [4.83, 10.52, 10.78], "O94": [1.64, 0.6, 1.23], "O96": [7.52, 0.63, 10.93], "O97": [11.03, 7.07, 9.83], "O98": [0.45, 1.94, 3.95], "O99": [2.5, 11.07, 9.46], "O102": [8.45, 9.73, 10.33], "O103": [7.45, 4.01, 7.19], "O105": [5.44, 1.24, 3.67], "O106": [4.46, 2.84, 5.6], "O107": [2.16, 6.44, 4.88], "O109": [6.36, 10.71, 8.7], "O111": [1.32, 9.04, 6.52], "C112": [-0.28, 7.69, 10.57]}}]}